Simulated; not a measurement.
{"formula": "CaCuGa", "space_group": "Imm2", "property": "optical response and colour of a metal", "method": {"name": "r²SCAN", "program": "dft", "known_error": "In our tests on 21 metals, its reflectance near 633 nm missed the measured one by 4 percentage points in the median, but by 19 to 28 in copper, TiN and AuAl₂, and in an earlier test by 38 in VN."}, "notes": ["The spectrum is that of independent particles, without local fields or spin–orbit coupling. The free electrons' damping isn't calculated, but taken as 0.1 eV. The transitions between bands are smeared by 0.1 eV, and their lifetimes, which would smooth peaks and dips, are left out.", "A reflectance is a flat surface's at normal incidence, and the colour is that of its mirror reflection in daylight. They and ε are means over polarisations. The film is free-standing and has that mean ε, and the sunlight is AM1.5G. The sphere is far smaller than the wavelength, and a value for a range is a mean over photon energy.", "r²SCAN puts the filled d bands of Cu too high, so any transitions from them begin too low, in a true metal by some tenths of an eV.", "The lowest plasmon is taken as the first energy at which ε₁ rises through zero with an ε₂ under 2, or under 5 if that zero is sharp. The strongest peak of energy loss can lie far higher. Over 8 eV ε₁ often grazes zero, so the plasmon can be many eV wide, and another zero could have counted. Its energy hasn't been tested against measurement."], "values": {"unscreened_plasma_energy_of_free_electrons_eV": 4.13, "least_unscreened_plasma_energy_over_polarisations_eV": 3.05, "polarisation_of_plasmon_and_onset": "along a", "lowest_plasmon_eV": 12.64, "interband_onset_eV": null, "reflectance_percent": {"450 nm": 56, "550 nm": 60, "633 nm": 62, "650 nm": 63}, "permittivity_at_633_nm": {"ε1": -6.4, "ε2": 18}, "interband_ε2": {"0.5 eV": 29, "0.75 eV": 23, "1 eV": 25, "1.25 eV": 42, "1.5 eV": 28, "2 eV": 17, "3 eV": 8.7, "5 eV": 4.8}, "plasmonic_quality_−ε1/ε2_at_633_nm": 0.36, "colour_CIELAB": {"L*": 82, "a*": -2, "b*": 3, "C*": 4}, "sunlight_absorbed_by_an_opaque_piece_percent": 38, "daylight_through_a_10_nm_film_percent": 25, "width_of_hyperbolic_range_eV": 0.0, "absorption_of_a_small_sphere_in_water_um2_per_um3": {"400 to 700 nm": 21, "700 to 1350 nm": 4.3}, "mean_interband_ε2_from_800_to_2500_nm": 30}, "structure": {"cell": {"a": 4.42, "b": 7.198, "c": 7.335}, "sites": [["Ca", "2a", 0, 0, 0], ["Ca", "2b", 0, 0.5, 0.1065], ["Cu", "4d", 0, 0.1898, 0.3883], ["Ga", "4d", 0, 0.3144, 0.7171]], "relaxed_in": "r²SCAN", "starting_structure": "a guess, made by putting other elements into another crystal's structure, and relaxing or resizing it with learned potentials"}, "ground_state": {"method": "r²SCAN", "program": "dft", "energy_above_hull_meV_per_atom": 0, "magnetic_order": "none"}, "notes_on_the_results": {"notes": ["The free electrons' plasma energy is 4.13 eV (5.0 along a, 3.1 along b and 4.1 along c). The plasmon is given for light polarised along a, where the crystal conducts best. That polarisation's ε₁ first rises through zero at 1.08 eV, but with an ε₂ of 30 that is too damped to count as a plasmon. The lowest zero that is sharp, or has little loss, is the plasmon at 12.64 eV.", "Up to 8 eV, the mean ε₂ of the transitions between bands has a local peak of 43 at 1.3 eV. For light polarised along a, the ε₂ of the transitions between bands is already over 1 at 0.3 eV, the lowest energy that is looked at, so no onset is given. A clear window, in which it stays under 1 just above the plasmon, is looked for only where the plasmon lies under 5 eV.", "At 633 nm, depending on the polarisation, it reflects 67% along a, 57% along b and 61% along c, a contrast of 10 points.", "The absorption of a small sphere of it in water has no strong, clear peak between 0.5 and 5 eV, but rises to 105 μm² per μm³ by 5 eV. The sphere's plasmon needs ε₁ near −3.5 and a small ε₂.", "From 0.63 eV to 1.07 eV, ε₁ is negative for one polarisation and positive for another, and that is the widest of several such stretches. But to count as hyperbolic it has to be larger in size than ε₂ in both, and no such range is 0.05 eV wide. Within that stretch it comes nearest at 0.76 eV, where ε is −20 + 33i along a, 9.7 + 17i along b and −9.5 + 30i along c."]}, "run_times": {"this_property": ["r²SCAN single point with independent-particle optics (6 atoms, 500 k-points, 45 empty bands): 14 min on 4 vCPUs (AMD EPYC)."]}}